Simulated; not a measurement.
{"formula": "Mn2P", "space_group": "P-62m", "property": "plasma frequency and Fermi velocity", "method": {"name": "r²SCAN", "program": "The DFT code and BoltzTraP2 26.3.1", "known_error": "In our tests on 28 metals, its plasma frequencies missed the measured ones by 13% in the median and were mostly too high, most of all in the magnets Fe and FeSn, at 1.7 and 2.6 times the measured."}, "notes": ["BoltzTraP2 interpolated the bands from 760 irreducible k-points. The sums over the Fermi surface are at 300 K, without spin–orbit coupling, averaged over magnetic domains. The plasma frequency is Drude's, unscreened. All electrons are taken to have one mean free path λ, which isn't calculated. Correlations that make electrons heavier are left out.", "These are the figures of the magnetic order that is given, and can change much with that order.", "The remaining notes are on the crystal's structure and ground state.", "A real form can lie above another if it is made at high pressure or temperature. DFT can also misrank two forms, as r²SCAN puts rutile above anatase, and hcp Co above bcc.", "r²SCAN can give a metal moments that are too large, or that the real one lacks, and can choose the wrong order.", "r²SCAN's large moments on Mn made several metals' volumes over 5% too large in our tests."], "caution": "The crystal's structure or ground state is in some doubt; see the notes after the results.", "structure": {"cell": {"a": 6.162, "c": 3.405}, "sites": [["Mn", "3f", 0.4068, 0, 0], ["Mn", "3g", 0.7437, 0, 0.5], ["P", "1a", 0, 0, 0], ["P", "2d", "1/3", "2/3", 0.5]], "relaxed_in": "r²SCAN", "starting_structure": "a measured one from the Crystallography Open Database"}, "values": {"plasma_frequency_eV": 2.53, "rms_fermi_velocity_1e5_m_per_s": 2.55, "resistivity_times_mean_free_path_1e-16_ohm_m2": 21.7, "lowest_plasma_frequency_eV": 2.44, "highest_plasma_frequency_eV": 2.69, "resistivity_times_mean_free_path_along_best_axis_1e-16_ohm_m2": 19.4, "resistivity_times_mean_free_path_along_worst_axis_1e-16_ohm_m2": 23.0, "spin_polarisation_of_current_percent": -1}, "ground_state": {"method": "r²SCAN", "program": "dft", "energy_above_hull_meV_per_atom": 13, "magnetic_order": "ferrimagnetic", "kind_of_order_is_decided_in_this_method": false}, "notes_on_the_results": {"notes": ["The plasma frequency is 2.44 eV in the ab plane and 2.69 along c, with a root mean square of 2.53.", "The resistivity times λ is 23.0 × 10⁻¹⁶ Ω m² in the ab plane and 19.4 along c, with a harmonic mean of 21.7.", "The mean plasma frequency is 1.77 eV for the majority spin and 1.80 eV for the minority spin, which add in squares. In these sums the two spins have 0.15 and 0.31 states per eV and atom, with root-mean-square velocities of 3.11 and 2.22 × 10⁵ m/s. With one relaxation time, the current's spin polarisation is 1%, in favour of the minority spin.", "The remaining notes are on the crystal's structure and ground state.", "The crystal lies 13 meV per atom above another structure of this formula, one built by analogy with a form of V₂P, in space group Pnma.", "The magnetic order is undecided, since the lowest states are too close to rank with confidence.", "A non-collinear magnetic order, of which none was calculated, is likely to be lower.", "In its magnetic order, a distortion shifts atoms by up to 0.10 Å, which is averaged out in the structure that is given."]}, "run_times": {"this_property": ["r²SCAN single point with band energies, 6 runs (9 atoms, 960 k-points, spin-polarised): from 49 s (bands at 129 k-points) to 2.5 min (bands at 380 k-points) on 16 vCPUs, summing to 10 min.", "BoltzTraP2, band interpolation and Boltzmann transport, 3 runs (9 atoms, 9 bands): from 6 s (129 irreducible k-points) to 9 s (760 irreducible k-points) on 4 vCPUs (AMD EPYC), summing to 22 s.", "Together these used 2.8 vCPU-hours."]}}